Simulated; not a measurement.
{"formula": "K2Fe(SO4)2·6H2O", "space_group": "P2_1/c", "property": "relaxed structure and formation energy", "method": {"name": "r²SCAN+U (U = 2.5 eV on Fe)", "program": "dft", "known_error": "On oxides and halides with a U in our tests, it missed measured formation enthalpies by 0.03 eV per atom and volumes by 1% on average. Its competing phases and elements may have used one too. Put on one zero, their energies agreed within 0.13 meV per atom in nine of ten, but about one magnetic run in fifty ended in another state."}, "notes": ["The hull is built from a list of measured and predicted phases of these elements, in the same method. Most of those were relaxed by a learned potential and then loosely by DFT, which in a few left the potential's cell as it was.", "The energies of the metals with a U, and of O₂, F₂ and Cl₂, each have a shift that is fitted to measured formation enthalpies.", "The formation energy leaves out zero-point energy, which matters with so much hydrogen.", "A label such as H1 counts that element's sites, in the structure's order.", "The formation energy is relative to bcc K, Fe's fitted energy, H₂ molecules, orthorhombic S₈ and O₂'s fitted energy.", "Our list of phases has no other structure of this formula, so none was compared.", "In our tests on oxides, the gap in r²SCAN with a U missed measured ones by 0.5 eV on average, and was about as often too wide as too narrow.", "r²SCAN+U can choose the wrong magnetic order, or give one to a crystal that really has none."], "caution": "Some of these results are doubtful; see the notes after them.", "structure": {"cell": {"a": 6.19, "b": 12.146, "c": 8.995, "beta": 103.9}, "sites": [["K", "4e", 0.3427, 0.1579, 0.634], ["Fe", "2a", 0, 0, 0], ["H", "4e", -0.0054, 0.194, 0.8528], ["H", "4e", 0.0779, 0.6035, 0.774], ["H", "4e", 0.099, 0.1245, 0.2579], ["H", "4e", 0.3263, 0.0894, 0.2234], ["H", "4e", 0.3325, 0.6472, 0.5267], ["H", "4e", 0.3375, 0.5629, 0.3939], ["S", "4e", 0.2767, 0.6331, 0.0868], ["O", "4e", 0.0283, 0.119, 0.8246], ["O", "4e", 0.0531, 0.6691, 0.1018], ["O", "4e", 0.1761, 0.1162, 0.1755], ["O", "4e", 0.2582, 0.5736, 0.9413], ["O", "4e", 0.2986, 0.5704, 0.4932], ["O", "4e", 0.38, 0.5587, 0.2157], ["O", "4e", 0.4238, 0.7306, 0.093]], "relaxed_in": "r²SCAN+U (U = 2.5 eV on Fe)", "before_relaxation": {"source": "a measured one from the Crystallography Open Database", "space_group": "P2_1/c", "cell": {"a": 6.165, "b": 12.252, "c": 9.065, "beta": 104.54}, "sites": [["K", "4e", 0.3417, 0.1538, 0.6329], ["Fe", "2a", 0, 0, 0], ["H", "4e", 0.003, 0.1768, 0.85], ["H", "4e", 0.054, 0.6076, 0.756], ["H", "4e", 0.099, 0.1242, 0.242], ["H", "4e", 0.283, 0.0913, 0.208], ["H", "4e", 0.334, 0.6347, 0.526], ["H", "4e", 0.338, 0.5666, 0.425], ["S", "4e", 0.2734, 0.635, 0.0882], ["O", "4e", 0.0313, 0.1168, 0.8274], ["O", "4e", 0.0523, 0.6721, 0.1041], ["O", "4e", 0.1712, 0.1138, 0.1728], ["O", "4e", 0.2501, 0.5764, 0.9445], ["O", "4e", 0.3022, 0.5708, 0.4959], ["O", "4e", 0.3779, 0.5611, 0.2145], ["O", "4e", 0.424, 0.7294, 0.0935]]}}, "values": {"formation_energy_eV_per_atom": -1.446, "energy_above_hull_meV_per_atom": 0, "band_gap_eV": 3.71, "gap_is_direct": true, "least_direct_gap_eV": 3.71, "density_g_per_cm3": 2.2, "volume_Å3_per_atom": 10.59, "magnetic_order": "ferromagnetic", "kind_of_order_is_decided_in_this_method": false, "net_moment_μB_per_formula_unit": 4.0, "dimensions_of_bonding": 3, "is_polar": false, "nearest_neighbours_Å": {"H–O": 0.98, "S–O": 1.48, "Fe–O": 2.05, "K–O": 2.73}, "neighbours": {"K": "8 O at 2.73 to 3.28 Å [2 more O at 3.71 to 3.76 Å]", "Fe": "6 O (2 at 2.05, 2 at 2.18 and 2 at 2.20 Å) [FeO₆ octahedron]", "H1, H3 and H4": "1 O at 0.98 Å, facing 1 O at 1.75 to 1.83 Å (O–H···O 168 to 177°)", "H2, H5 and H6": "1 O at 0.98 to 0.99 Å, facing 1 O at 1.65 to 1.69 Å (O–H···O 172 to 178°)", "S": "4 O (1 at 1.48 and 3 at 1.49 Å)", "O1 and O3": "2 H at 0.98 to 0.99 Å (106 to 107° apart), 1 Fe at 2.18 to 2.20 Å and 1 K at 2.92 to 2.99 Å", "O2 and O6": "1 S at 1.49 Å and 1 K at 2.73 to 2.83 Å", "O4": "1 S at 1.48 Å and 2 K at 2.90 and 3.28 Å", "O5": "2 H at 0.98 and 0.99 Å (107° apart) and 1 Fe at 2.05 Å", "O7": "1 S at 1.49 Å and 2 K at 2.87 and 2.91 Å"}, "shortest_distances_of_other_pairs_Å": {"K–S": 3.44}, "lowest_mixture_of_other_formulas": [{"formula": "K2Fe(SO4)2·4H2O", "space_group": "P2_1/c", "share_of_atoms": 0.806, "formation_energy_eV_per_atom": -1.529, "structure_is_from": "the Materials Project"}, {"formula": "H2O", "space_group": "Cmc2_1", "share_of_atoms": 0.194, "formation_energy_eV_per_atom": -1.094, "structure_is_from": "the Materials Project"}], "energy_above_that_mixture_meV_per_atom": -1}, "measured": ["Measured at 295 K: a = 6.165 Å, b = 12.252 Å, c = 9.065 Å and β = 104.54° (Euler et al., Zeitschrift für Kristallographie - New Crystal Structures, 2009; COD 8103013). The relaxed volume is 0.9% smaller. In the measured cell, the relaxed fractional coordinates put every atom but H within 0.08 Å of its measured place, and every H within 0.29 Å. A measured place of H is often rough, above all where it was found with X-rays, which hardly see H and put it too near the atom that it is bonded to.", "Measured: density 2.169 g/cm³ (monoclinic).", "Measured: volume 10.75 Å³/atom (diffraction).", "Measured: volume 10.72 Å³/atom (298 K, diffraction)."], "notes_on_the_results": {"notes": ["DFT reaches this structure both by itself and after a learned potential has taken the relaxation's first steps. No distortion of lower symmetry was looked for, except any that an order of spins or orbitals brings, so the crystal may be unstable against one.", "The lowest orders that were compared lie within 1 meV per magnetic atom of each other, so in this method the crystal would order only below about 10 K, if at all, unless other pairs of spins couple more strongly.", "The relaxed crystal is itself among the listed phases, one from the Materials Project, and the Materials Project or the COD lists a sample in its space group.", "The magnetic order is undecided, since the lowest states are too close to rank with confidence.", "Occupations of the d shells' natural orbitals, out of 1 for each spin, with U = 2.5 eV on Fe: Fe, majority 1.00 × 4, 0.99 and minority 0.99, 0.11, 0.07, 0.02 × 2.", "The electrons with a U may settle in several states, and this is the lowest that a search found in this cell.", "The band gap is direct, at Γ. Both edges of the gap belong to the minority spin. The valence bands are as high at the zone-boundary point k = (0, 0.5, 0.5), to within 0.01 eV. Here k is in the reciprocal axes of the conventional cell."]}, "run_times": {"relaxation_and_ground_state": ["The learned potential PET-OMat, first guess at the structure, which DFT may not use (62 atoms): 15 s on 4 vCPUs (Intel Xeon).", "r²SCAN+U single point, 17 runs: from 10 s (62 atoms, 20 k-points, light settings) to 89 s (62 atoms, 63 k-points, spin-polarised) on 16 vCPUs (AMD EPYC), summing to 11 min.", "r²SCAN+U search for the lowest filling of the orbitals, 3 runs (62 atoms, 6 k-points, spin-polarised, light settings): 30 s to 4.6 min each on 16 vCPUs (AMD EPYC), summing to 7.5 min.", "r²SCAN+U relaxation, 2 runs (62 atoms, spin-polarised): 70 s (20 k-points, 7 steps) and 77 s (12 k-points, 8 steps) on 16 vCPUs (AMD EPYC).", "r²SCAN+U single point with band energies, 2 runs (62 atoms, 63 k-points, spin-polarised): 96 s (bands at 28 k-points) and 99 s (bands at 70 k-points) on 16 vCPUs (AMD EPYC).", "Together these used 6.4 vCPU-hours."]}}